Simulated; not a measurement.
{"formula": "RbPSe6", "space_group": "Pca2_1", "property": "the band gap as a Kohn–Sham gap plus an explicit derivative discontinuity", "method": {"name": "the GLLB-SC potential, starting from the crystal as relaxed in r²SCAN+rVV10", "program": "GPAW 26.7.0", "run_in": "GLLB-SC", "in_general": "Kuisma and colleagues' potential (2010) models exact exchange, and jumps when an electron is added. It runs self-consistently on the ground state's structure, in any antiferromagnetic order, without spin–orbit coupling. Against measured gaps (Tran and Blaha's list, 2017), at measured cells, ours err by 0.35 eV without bias for 29 common s–p semiconductors. They average 0.8 eV too high for 19 wide-gap insulators, and 0.9 too low for four copper(I) compounds. GPAW gives the levels and the discontinuity, and our own scripts find the band edges. Any check in JDFTx uses pseudopotentials from an atomic solver of our own, since it can't read GPAW's files."}, "values": {"band_gap_in_GLLB-SC_in_eV": 3.1, "excess_of_the_least_direct_gap_over_the_band_gap_in_GLLB-SC_in_eV": 0.02}, "structure": {"cell": {"a": 11.792, "b": 6.852, "c": 11.414}, "sites": [["Rb", "4a", 0.1317, 0.185, 0], ["P", "4a", 0.1659, 0.7714, 0.3091], ["Se", "4a", 0.0833, 0.6735, 0.1348], ["Se", "4a", 0.1051, 0.2559, 0.6889], ["Se", "4a", 0.1246, 0.0749, 0.3384], ["Se", "4a", 0.1297, 0.9327, 0.6098], ["Se", "4a", 0.1354, 0.5629, 0.4477], ["Se", "4a", 0.1456, 0.7352, 0.7798]], "relaxed_in": "r²SCAN+rVV10", "starting_structure": "a measured one from the Crystallography Open Database"}, "notes_on_the_results": {"notes": ["Band gap in GLLB-SC, by GPAW, on the structure that r²SCAN+rVV10 gave: 3.10 eV, indirect, from a point near k = (0.5, 0.07, 0.44) to the zone-boundary point k = (0.5, 0, 0). At their nearest, the two edges' k-points lie 0.25 Å⁻¹ apart. The least direct gap is 3.12 eV, at the zone-boundary point k = (0.5, 0, 0). Here k is in the reciprocal axes of the conventional cell.", "The Kohn–Sham levels lie 2.17 eV apart, and the derivative discontinuity raises the empty ones by 0.93 eV.", "Band gap in r²SCAN+rVV10 itself, by our DFT code in the ground state: 2.11 eV, indirect, from a point near k = (0.5, 0.09, 0.27) to the zone-boundary point k = (0.5, 0, 0)."]}, "run_times": {"this_calculation": ["GPAW, GLLB-SC ground state and band-edge search (32 atoms, 12 k-points): 40 min on 16 vCPUs (AMD EPYC)."]}}